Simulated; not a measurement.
{"formula": "BaLa2F8", "space_group": "C2/m", "property": "Bader charges", "method": {"name": "r²SCAN, with Bader's analysis of the density", "program": "our DFT code", "known_error": "In our tests on over 100 crystals, our DFT code's and VASP's mean charges of an element differed by 0.01 e in the median, and by about 0.3 e at most, in perchlorates, where our DFT code's match a calculation with all the electrons."}, "notes": ["A Bader charge is not an oxidation state: in a salt it's usually smaller, and in an alloy it also counts how the atoms share the space.", "Our own script averages the atoms' charges, and gives any maximum of the density on a bond between two like atoms of a non-metal or metalloid to those atoms.", "The remaining notes are on the crystal's structure and ground state.", "The gap of a halide in r²SCAN is typically 25 to 35% too narrow, by our tests."], "structure": {"cell": {"a": 11.562, "b": 7.504, "c": 4.27, "beta": 104.25}, "sites": [["Ba", "2a", 0, 0, 0], ["La", "4i", 0.329, 0, 0.6072], ["F", "4i", 0.225, 0, 0.0341], ["F", "4i", 0.4462, 0, 0.2034], ["F", "8j", 0.1344, 0.1915, 0.4671]], "relaxed_in": "r²SCAN", "starting_structure": "a calculated one from the Alexandria database"}, "values": {"mean_charges_e": {"Ba": 1.74, "La": 2.39, "F": -0.81}, "mean_basin_volumes_Å3": {"Ba": 25.5, "La": 17.8, "F": 14.8}}, "ground_state": {"method": "r²SCAN", "program": "our DFT code", "energy_above_hull_meV_per_atom": 95, "magnetic_order": "none"}, "notes_on_the_results": {"notes": ["The remaining notes are on the crystal's structure and ground state.", "Another structure of this formula, one built by analogy with a form of BaY₂F₈, in space group C2/m too but with its atoms arranged differently, lies 56 meV per atom below the crystal."]}, "run_times": {"this_property": ["Our DFT code, r²SCAN single point with Bader charges (11 atoms, 200 k-points): 37 s on 4 vCPUs (Intel Xeon)."]}}